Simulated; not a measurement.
{"formula": "La2ScRh3As4", "space_group": "P-4m2", "property": "relaxed structure and formation energy", "method": {"name": "r²SCAN", "program": "dft", "known_error": "On compounds other than oxides and halides in our tests, it missed measured formation enthalpies by 0.06 eV per atom and volumes by 1.6% on average. Its competing phases and elements may have used any of our builds. Put on one zero, their energies agreed within 0.13 meV per atom in nine of ten, but about one magnetic run in fifty ended in another state."}, "notes": ["A learned potential took the relaxation's first steps, and DFT finished it. No distortion of lower symmetry was looked for, except any that an order of spins or orbitals brings, so the crystal may be unstable against one.", "The hull is built from a list of measured and predicted phases of these elements, in the same method. Most of those were relaxed by a learned potential and then loosely by DFT, which in a few left the potential's cell as it was.", "In our tests the cohesive energies of 22 transition metals missed by 0.4 eV per atom on average, and a compound carries its elements' errors in proportion.", "The states at the Fermi level are averaged over about 0.1 eV.", "A label such as Rh1 counts that element's sites, in the structure's order.", "Our list of phases has no other structure of this formula, so none was compared."], "structure": {"cell": {"a": 4.339, "c": 10.478}, "sites": [["La", "2g", 0, 0.5, 0.2713], ["Sc", "1a", 0, 0, 0], ["Rh", "1b", 0.5, 0.5, 0], ["Rh", "2g", 0, 0.5, 0.6095], ["As", "1c", 0.5, 0.5, 0.5], ["As", "1d", 0, 0, 0.5], ["As", "2g", 0, 0.5, 0.8513]], "relaxed_in": "r²SCAN", "before_relaxation": {"source": "a calculated one from the Alexandria database", "space_group": "P-4m2", "cell": {"a": 4.334, "c": 10.63}, "sites": [["La", "2g", 0, 0.5, 0.2697], ["Sc", "1a", 0, 0, 0], ["Rh", "1b", 0.5, 0.5, 0], ["Rh", "2g", 0, 0.5, 0.6141], ["As", "1c", 0.5, 0.5, 0.5], ["As", "1d", 0, 0, 0.5], ["As", "2g", 0, 0.5, 0.8514]]}}, "values": {"formation_energy_eV_per_atom": -1.164, "energy_above_hull_meV_per_atom": 105, "cohesive_energy_eV_per_atom": 5.13, "band_gap_eV": 0.0, "states_at_fermi_level_per_eV_per_atom": 0.42, "unenhanced_sommerfeld_coefficient_mJ_per_K2_per_mol_of_atoms": 0.99, "density_g_per_cm3": 7.84, "volume_Å3_per_atom": 19.73, "magnetic_order": "none", "dimensions_of_bonding": 3, "is_polar": false, "nearest_neighbours_Å": {"Rh–As": 2.45, "Sc–As": 2.67, "La–As": 3.23}, "neighbours": {"La": "8 As (4 at 3.23 and 4 at 3.33 Å), 7 Rh (4 at 3.31, 1 at 3.54 and 2 at 3.58 Å) and 2 Sc at 3.58 Å", "Sc": "4 As at 2.67 Å, 4 Rh at 3.07 Å and 4 La at 3.58 Å [ScAs₄ tetrahedron]", "Rh1": "4 As at 2.67 Å, 4 Sc at 3.07 Å and 4 La at 3.58 Å [RhAs₄ tetrahedron]", "Rh2": "5 As (4 at 2.45 and 1 at 2.53 Å) and 5 La (4 at 3.31 and 1 at 3.54 Å) [distorted RhAs₅ square pyramid]", "As1 and As2": "4 Rh at 2.45 Å and 4 La at 3.23 Å", "As3": "3 Rh (1 at 2.53 and 2 at 2.67 Å), 2 Sc at 2.67 Å and 4 La at 3.33 Å"}, "shortest_distances_of_other_pairs_Å": {"Rh–Rh": 3.83}, "lowest_mixture_of_other_formulas": [{"formula": "Sc4Rh7As6", "space_group": "Im-3m", "share_of_atoms": 0.425, "formation_energy_eV_per_atom": -1.035, "structure_is_from": "Alexandria"}, {"formula": "LaAs", "space_group": "Fm-3m", "share_of_atoms": 0.3, "formation_energy_eV_per_atom": -1.838, "structure_is_from": "the Materials Project"}, {"formula": "LaRh3As2", "space_group": "C2/m", "share_of_atoms": 0.15, "formation_energy_eV_per_atom": -0.96, "structure_is_from": "Alexandria"}, {"formula": "LaRh2As2", "space_group": "P4/nmm", "share_of_atoms": 0.125, "formation_energy_eV_per_atom": -1.066, "structure_is_from": "the Materials Project"}], "energy_above_that_mixture_meV_per_atom": 105}, "notes_on_the_results": {"notes": ["Through its 8 As, La shares faces with 4 La and 5 Rh, edges with 4 La, 2 Sc and 2 Rh, and corners with 4 La, 4 Sc and 8 Rh. Through its 4 As, Sc shares edges with 4 La and 4 Rh, and corners with 8 La, 4 Sc (Sc–As–Sc 109°) and 4 Rh. Through its 4 As, Rh1 shares edges with 4 La and 4 Sc, and corners with 8 La and 8 Rh (Rh–As–Rh 109 to 126°). Through its 5 As, Rh2 shares faces with 5 La, edges with 4 Rh, and corners with 4 La, 2 Sc and 6 Rh (Rh–As–Rh 124 to 126°).", "The formation energy is relative to double hcp La, hcp Sc (ferromagnetic in r²SCAN, unlike the real metal; the moments lower that metal by about 40 meV per Sc atom), fcc Rh and black As (not its usual form).", "No lower state came from starting with parallel or opposed spins."]}, "run_times": {"relaxation_and_ground_state": ["The learned potential PET-MAD, first guess at the structure, which DFT may not use (10 atoms): 10 s on 4 vCPUs (Intel Xeon).", "r²SCAN single point, 9 runs (10 atoms): from 13 s (200 k-points, light settings) to 30 s (432 k-points) on 4 vCPUs (AMD EPYC), summing to 3.2 min.", "r²SCAN single point, 3 runs (20 atoms, spin-polarised, light settings): from 24 s (98 k-points) to 37 s (128 k-points) on 16 vCPUs (AMD EPYC), summing to 86 s.", "r²SCAN relaxation (10 atoms, 196 k-points, 4 steps): 28 s on 4 vCPUs (AMD EPYC).", "r²SCAN single point with band energies (10 atoms, 256 k-points, bands at 115 k-points): 13 s on 16 vCPUs (AMD EPYC).", "Together these used 42 vCPU-minutes."]}}